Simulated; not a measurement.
{"formula": "Mg3Pd2", "space_group": "R-3", "property": "optical response and colour of a metal", "method": {"name": "r²SCAN", "program": "dft", "known_error": "In our tests on 21 metals, its reflectance near 633 nm missed the measured one by 4 percentage points in the median, but by 19 to 28 in copper, TiN and AuAl₂, and in an earlier test by 38 in VN."}, "notes": ["The spectrum is that of independent particles, without local fields or spin–orbit coupling. The free electrons' damping isn't calculated, but taken as 0.1 eV. The transitions between bands are smeared by 0.1 eV, and their lifetimes, which would smooth peaks and dips, are left out.", "A reflectance is a flat surface's at normal incidence, and the colour is that of its mirror reflection in daylight. They and ε are means over polarisations. The film is free-standing and has that mean ε, and the sunlight is AM1.5G. The sphere is far smaller than the wavelength, and a value for a range is a mean over photon energy.", "The lowest plasmon is taken as the first energy at which ε₁ rises through zero with an ε₂ under 2, or under 5 if that zero is sharp. The strongest peak of energy loss can lie far higher. Over 8 eV ε₁ often grazes zero, so the plasmon can be many eV wide, and another zero could have counted. Its energy hasn't been tested against measurement."], "structure": {"cell": {"a": 7.908, "c": 14.913}, "sites": [["Mg", "3a", 0, 0, 0], ["Mg", "6c", 0, 0, 0.2084], ["Mg", "18f", 0.0114, 0.252, 0.4107], ["Pd", "18f", 0.0323, 0.4101, 0.5741]], "relaxed_in": "r²SCAN", "starting_structure": "a calculated one from the Alexandria database"}, "values": {"unscreened_plasma_energy_of_free_electrons_eV": 5.53, "least_unscreened_plasma_energy_over_polarisations_eV": 5.33, "polarisation_of_plasmon_and_onset": "none, as they are those of the mean ε", "lowest_plasmon_eV": 8.29, "interband_onset_eV": null, "reflectance_percent": {"450 nm": 61, "550 nm": 72, "633 nm": 75, "650 nm": 76}, "permittivity_at_633_nm": {"ε1": -14, "ε2": 10}, "interband_ε2": {"0.5 eV": 96, "0.75 eV": 44, "1 eV": 25, "1.25 eV": 15, "1.5 eV": 13, "2 eV": 9.7, "3 eV": 6.2, "5 eV": 3.4}, "plasmonic_quality_−ε1/ε2_at_633_nm": 1.3, "colour_CIELAB": {"L*": 88, "a*": -1, "b*": 9, "C*": 9}, "sunlight_absorbed_by_an_opaque_piece_percent": 23, "daylight_through_a_10_nm_film_percent": 38, "width_of_hyperbolic_range_eV": 0.0, "absorption_of_a_small_sphere_in_water_um2_per_um3": {"400 to 700 nm": 27, "700 to 1350 nm": 3.2}, "mean_interband_ε2_from_800_to_2500_nm": 32}, "ground_state": {"method": "r²SCAN", "program": "dft", "energy_above_hull_meV_per_atom": 74, "magnetic_order": "none"}, "notes_on_the_results": {"notes": ["The free electrons' plasma energy is 5.53 eV (5.3 across c and 5.9 along c). With the transitions between bands, the lowest plasmon lies at 8.29 eV, where the mean ε₁ rises through zero and ε₂, with the free electrons' part, is 1.4.", "The mean ε₂ of the transitions between bands is already over 1 at 0.3 eV, the lowest energy that is looked at, so no onset is given. A clear window, in which it stays under 1 just above the plasmon, is looked for only where the plasmon lies under 5 eV.", "The absorption of a small sphere of it in water has no strong, clear peak between 0.5 and 5 eV, but rises to 142 μm² per μm³ by 5 eV. The sphere's plasmon needs ε₁ near −3.5 and a small ε₂."]}, "run_times": {"this_property": ["r²SCAN single point with independent-particle optics (15 atoms, 324 k-points, 210 bands, k·p interpolation between the k-points): 71 s on 16 vCPUs (Intel Xeon)."]}}